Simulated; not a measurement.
{"formula": "Ba3Ag4Ga4", "space_group": "Immm", "property": "relaxed structure and formation energy", "method": {"name": "r²SCAN", "program": "dft", "known_error": "On alloys and other crystals with few anions or none in our tests, it missed measured formation enthalpies by 0.05 eV per atom and volumes by 1.5% on average. Its competing phases and elements may have used any of our builds. Put on one zero, their energies agreed within 0.13 meV per atom in nine of ten, but about one magnetic run in fifty ended in another state."}, "notes": ["A learned potential took the relaxation's first steps, and DFT finished it. No distortion of lower symmetry was looked for, except any that an order of spins or orbitals brings, so the crystal may be unstable against one.", "The hull is built from a list of measured and predicted phases of these elements, in the same method. Most of those were relaxed by a learned potential and then loosely by DFT, which in a few left the potential's cell as it was.", "In our tests the cohesive energies of 22 transition metals missed by 0.4 eV per atom on average, and a compound carries its elements' errors in proportion.", "The states at the Fermi level are averaged over about 0.1 eV.", "A label such as Ba1 counts that element's sites, in the structure's order.", "The formation energy is relative to bcc Ba, fcc Ag and α-Ga.", "Our list of phases has no other structure of this formula, so none was compared."], "structure": {"cell": {"a": 4.628, "b": 4.708, "c": 27.024}, "sites": [["Ba", "2a", 0, 0, 0], ["Ba", "4j", 0.5, 0, 0.3486], ["Ag", "4i", 0, 0, 0.4467], ["Ag", "4j", 0.5, 0, 0.1987], ["Ga", "4i", 0, 0, 0.2501], ["Ga", "4j", 0.5, 0, 0.1001]], "relaxed_in": "r²SCAN", "before_relaxation": {"source": "a calculated one from the Alexandria database", "space_group": "Immm", "cell": {"a": 4.649, "b": 4.746, "c": 27.403}, "sites": [["Ba", "2a", 0, 0, 0], ["Ba", "4j", 0.5, 0, 0.3485], ["Ag", "4i", 0, 0, 0.4468], ["Ag", "4j", 0.5, 0, 0.1983], ["Ga", "4i", 0, 0, 0.25], ["Ga", "4j", 0.5, 0, 0.1002]]}}, "values": {"formation_energy_eV_per_atom": -0.311, "energy_above_hull_meV_per_atom": 89, "cohesive_energy_eV_per_atom": 2.94, "band_gap_eV": 0.0, "states_at_fermi_level_per_eV_per_atom": 0.65, "unenhanced_sommerfeld_coefficient_mJ_per_K2_per_mol_of_atoms": 1.54, "density_g_per_cm3": 6.33, "volume_Å3_per_atom": 26.77, "magnetic_order": "none", "dimensions_of_bonding": 3, "is_polar": false, "nearest_neighbours_Å": {"Ag–Ga": 2.66, "Ba–Ag": 3.52, "Ba–Ga": 3.53}, "neighbours": {"Ba1": "4 Ga at 3.56 Å and 8 Ag at 3.60 Å", "Ba2": "6 Ag (2 at 3.52 and 4 at 3.54 Å) and 8 Ga (2 at 3.53, 2 at 3.56 and 4 at 3.58 Å)", "Ag1": "2 Ga at 2.67 Å, 1 Ag at 2.88 Å and 6 Ba (2 at 3.52 and 4 at 3.60 Å)", "Ag2": "5 Ga (1 at 2.66, 2 at 2.70 and 2 at 2.73 Å) and 4 Ba at 3.54 Å", "Ga1": "4 Ag (2 at 2.70 and 2 at 2.73 Å), 4 Ga at 3.30 Å and 4 Ba (2 at 3.53 and 2 at 3.56 Å)", "Ga2": "3 Ag (1 at 2.66 and 2 at 2.67 Å) and 6 Ba (2 at 3.56 and 4 at 3.58 Å)"}, "lowest_mixture_of_other_formulas": [{"formula": "BaGa2", "space_group": "P6/mmm", "share_of_atoms": 0.545, "formation_energy_eV_per_atom": -0.577, "structure_is_from": "the Materials Project"}, {"formula": "BaAg5", "space_group": "P6/mmm", "share_of_atoms": 0.364, "formation_energy_eV_per_atom": -0.164, "structure_is_from": "the Materials Project"}, {"formula": "BaAg2", "space_group": "P6/mmm", "share_of_atoms": 0.091, "formation_energy_eV_per_atom": -0.291, "structure_is_from": "the Materials Project"}], "energy_above_that_mixture_meV_per_atom": 89}, "notes_on_the_results": {"notes": ["The BaAg₂ in the mixture lies 7 meV per atom below a measured form, which is in space group Imma (COD 2009180).", "No lower state came from starting with parallel spins."]}, "run_times": {"relaxation_and_ground_state": ["The learned potential PET-MAD, first guess at the structure, which DFT may not use (11 atoms): 14 s on 4 vCPUs (AMD EPYC).", "r²SCAN single point, 4 runs (11 atoms): from 18 s (35 k-points, spin-polarised) to 67 s (120 k-points, spin-polarised, light settings) on 4 vCPUs (Intel Xeon), summing to 2.6 min.", "r²SCAN single point (11 atoms, 324 k-points): 7 s on 16 vCPUs (AMD EPYC).", "r²SCAN relaxation (11 atoms, 128 k-points, 4 steps): 13 s on 16 vCPUs (Intel Xeon).", "r²SCAN single point with band energies (11 atoms, 144 k-points, bands at 142 k-points): 11 s on 16 vCPUs (AMD EPYC).", "Together these used 20 vCPU-minutes."]}}